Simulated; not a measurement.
{"material": "amorphous Hf₅₉Al₄₁ oxynitride with 49% N", "nominal_atomic_percent": {"Al": 16.79, "Hf": 24.16, "N": 28.93, "O": 30.11}, "how_its_cells_were_made": "The learned potential PET-MAD-S 1.6 cooled 6 melts of about 100 atoms (starting temperature 4100 to 4500 K) at 91 to 99 K/ps, with its pressure corrected to DFT's, to 45% of their starting temperature, and then to 300 K in a few ps. VASP, in r²SCAN+rVV10 without spin, then relaxed each glass's atoms and volume at 0 K. Springs kept the hot anions from pairing. So fast a quench leaves more disorder than a real glass has, and the composition may really crystallise or unmix.", "cell": "Number 5 of 6. One cell's values scatter about the glass's.", "atoms_in_the_cell": {"Al": 17, "Hf": 24, "N": 29, "O": 30}, "structure": {"method": "A learned potential's quench, last relaxed in r²SCAN+rVV10 by our DFT code.", "cubic_cell_side_angstrom": 10.569, "positions_angstrom": {"Al": [[7.99, 3.28, 3.58], [10.04, 6.91, 0.87], [7.51, 8.43, 9.29], [9.12, 3.11, 0.68], [4.55, 9.02, 8.51], [6.78, 0.14, 3.58], [10.45, 6.44, 3.73], [5.18, 2.38, 4.71], [1.93, 4.35, 0.38], [5.16, 6.28, 9.49], [1.32, 2.63, 8.12], [4.24, 1.22, 2.2], [6.39, 8.22, 6.39], [6.83, 0.68, 0.57], [4.58, 6.43, 4.99], [0.61, 3.61, 2.94], [8.91, 0.91, 9.01]], "Hf": [[4.16, 1.1, 9.88], [9.27, 2.69, 6.65], [3.87, 9.73, 5.02], [1.76, 9.52, 2.1], [6.68, 3.57, 9.76], [2.73, 7.31, 7.21], [3.83, 4.32, 7.91], [1.22, 10.19, 8.15], [1.15, 1.39, 0.36], [1.92, 7.33, 10.08], [5.0, 4.11, 1.98], [0.87, 8.83, 5.07], [0.05, 0.98, 3.79], [9.37, 9.64, 0.77], [1.59, 4.44, 5.71], [7.59, 7.55, 3.98], [2.74, 6.39, 2.83], [5.91, 1.59, 7.37], [9.76, 7.24, 7.11], [8.7, 10.08, 6.14], [7.43, 6.03, 1.15], [10.18, 4.99, 9.14], [7.07, 4.94, 6.56], [4.95, 8.78, 1.93]], "N": [[6.42, 6.58, 5.37], [8.48, 7.61, 0.1], [0.49, 8.43, 0.78], [2.2, 1.23, 9.1], [10.37, 9.22, 6.86], [0.7, 5.66, 0.4], [0.15, 0.3, 1.85], [9.49, 2.96, 2.53], [6.47, 7.56, 2.32], [0.55, 6.88, 8.57], [2.72, 8.89, 8.97], [1.17, 5.17, 3.67], [8.49, 4.69, 10.47], [7.09, 9.35, 4.9], [4.96, 2.75, 8.78], [0.2, 4.08, 7.23], [7.87, 8.41, 7.46], [1.87, 10.37, 4.05], [4.6, 8.36, 6.74], [3.74, 7.89, 4.04], [10.42, 1.39, 7.7], [2.89, 0.47, 1.15], [5.2, 0.12, 8.47], [5.76, 5.2, 0.29], [3.39, 5.56, 6.21], [3.43, 6.22, 8.95], [5.37, 2.2, 0.94], [7.97, 1.95, 10.34], [4.96, 10.41, 3.23]], "O": [[8.31, 4.02, 5.18], [6.77, 1.94, 3.93], [7.6, 3.24, 7.81], [7.71, 10.53, 2.04], [9.37, 7.02, 5.0], [10.55, 2.99, 10.11], [6.95, 4.45, 2.64], [1.04, 7.73, 3.29], [2.3, 9.44, 6.44], [8.62, 5.66, 7.72], [1.62, 3.03, 1.56], [9.78, 9.71, 4.29], [1.09, 6.87, 5.95], [4.14, 2.63, 3.33], [2.2, 3.89, 9.26], [7.88, 10.09, 9.88], [9.19, 6.51, 2.47], [5.58, 3.48, 6.03], [5.84, 5.24, 8.19], [3.26, 5.05, 1.31], [5.76, 7.94, 9.43], [4.36, 5.35, 3.56], [9.07, 1.37, 5.11], [2.6, 3.04, 6.83], [4.85, 0.96, 5.73], [10.35, 0.01, 9.81], [7.86, 0.83, 7.47], [0.91, 2.73, 4.51], [5.41, 10.12, 0.5], [3.15, 7.88, 1.34]]}}, "density": {"method": "The volume that VASP's r²SCAN+rVV10 gave after the learned potential's quench.", "known_error": "It was 4% from the measured density (root mean square) in 45 oxide glasses and dense films.", "g_per_cm3": 7.92}, "thermal_conductivity": {"method": "Calculated by the harmonic theory of Allen and Feldman, in r²SCAN+rVV10 without spin, by our plane-wave PAW DFT code. That relaxed the cell's atoms again at its volume, to 0.003 eV/Å, and found its force constants by perturbation theory, at 500 eV and Γ. They were interpolated to 4×4×4 wavevectors, with the long-ranged forces of the Born charges. A mode's diffusivity sums its couplings to the others by the heat flux, and we gave that sum's delta function a Gaussian's standard deviation of 1.3 meV, which is four spacings of the lower half of the modes. The modes have Bose–Einstein statistics, and the structure is frozen at every temperature. Anharmonicity, the long free paths of sound waves, any electrons' heat and a film's interfaces are left out.", "known_error": "It usually reads low, and it failed its check on films. For about 55 bulk oxide glasses at room temperature, it gave a median 0.8 of the measured value, and 0.65 to 1.1 for eight in ten. About a quarter of those were measured as diffusivities, which we multiplied by our own heat capacities. For 19 oxide and nitride films the median was 0.8 too, but that range was 0.5 to 1.6, and it predicted the changes between one laboratory's films no better than assuming none. In–Zn and In–Ga–Zn oxides read 0.45 to 0.75, and no oxide of Hf or Zr could be checked. Other temperatures are nearly unchecked, and the cold values can be much lower still, as Si₃N₄'s was at 100 K.", "at_300_k_w_per_m_k": 0.797, "along_x_y_and_z_at_300_k_w_per_m_k": [0.745, 0.796, 0.851], "by_temperature_w_per_m_k": {"100 K": 0.341, "150 K": 0.494, "200 K": 0.622, "250 K": 0.722, "300 K": 0.797, "400 K": 0.895, "500 K": 0.952, "600 K": 0.986}}, "dielectric_response": {"method": "Perturbation theory in r²SCAN+rVV10 by our DFT code, on a shifted 2×2×2 mesh, with the ions' part from the harmonic modes at Γ. One soft mode can dominate that part in a cell.", "known_error": "These weren't themselves checked against measurements. In 356 oxide cells both constants were a median 2% above those of a method in VASP, whose static constant erred by about 25% against measured oxides. That one was 1.6 to 1.8 times too high for five of nine films with much La or Zr, and only 0.4 to 0.6 of the four highest measured constants, those of Nb₂O₅, SrTa₂O₆, LaLuO₃ and a bismuth borate.", "electronic_dielectric_constant": 5.21, "static_dielectric_constant": 19.6, "mean_born_charges_e": {"Al": 2.86, "Hf": 4.74, "N": -3.04, "O": -2.48}}, "run_times": ["r²SCAN+rVV10 relaxation, perturbation theory with a field and Allen–Feldman sums in our DFT code (100 atoms): 653 s on 16 vCPUs (AMD EPYC)."]}